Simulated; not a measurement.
{"property": "adsorption energy", "adsorbate": "SiH(NMe2)3", "adsorbate_name": "tris(dimethylamino)silane", "adsorbate_formula": "C6H19N3Si", "surface": "bare Cu(100)", "series": ["Adsorption of the dimethylaminosilanes on bare Cu(100), changing the number of amino groups"], "definition": "The energy of the slab with one adsorbate, less those of the relaxed clean slab and the free adsorbate, so that a negative one means binding. It has no zero-point, thermal or spin–orbit term.", "method": "Plane-wave PAW DFT, with a dipole correction and Gaussian smearing of 0.2 eV, extrapolated to none. r²SCAN+rVV10 relaxed the slabs at a cutoff of 570 eV with a shifted 2×2 mesh, and their energies are single points with a shifted 4×4 mesh. rev-vdW-DF2 and vdW-DF2 each relaxed the lowest structure and its references again, with no search of its own (so a looser form may be lower in it) and with the slab scaled to its own lattice, at 510 eV (570 for vdW-DF2). The free adsorbate is in a box, at Γ with 0.01 eV of smearing, relaxed from a conformer that the learned potential OrbMol chose. The DFT code's cutoffs are the middle of a smooth edge, and its single points have its search for lower electronic states. The slab's runs have no spin.", "slab": "The slab was cut from the bulk crystal, with 4 atomic layers. The lowest 2 are held at the bulk's places. Its cell has 64 Cu, and one adsorbate on one side, which is 0.99 per nm².", "search": "The learned potential PET-MAD with D3 and another learned potential proposed poses from 240 starts and 48 further moves. DFT took a few steps in 10 trials, and went on to relax 4. The search was for the whole molecule, and didn't look for its reactions, whose products may lie much lower. Starts were put in contact, so a barrier may lie between the gas and a structure here.", "known_errors": "Against 16 measured energies of NH₃ and small organic molecules on Cu, Ag, Au and Pt, r²SCAN+rVV10 failed our check. It missed them by 0.22 eV on average (31% of their mean), always binding too strongly, and changes between like cases by 0.22 eV (42%). The other methods' errors in the energies were 11% in rev-vdW-DF2, 34% in vdW-DF2 and 55% in RPBE (4 cases). None of those adsorbates had Si. Against the RPA on its own structures, on Cu, Ru, Mo and TiN, r²SCAN+rVV10 bound molecules more strongly by 0.42 eV on average (44%, in 38 cases), and atoms and radicals by 0.45 eV (12%, in 17). rev-vdW-DF2 did so by 21% and 13%. In 70 random cases, two searches that were at least as thorough as this one differed by over 0.05 eV in five (by up to 1.2 eV, or about 50%), and in a sixth only one of them found a minimum with the molecule whole. So a lower structure is missed in a few per cent or more. In 25 cases, 1.3 to 2 times the area moved the energy by 0.02 eV on average (1%), and 0.19 at most. On ten metallic faces two more held layers moved CO's and O's energies by 0.06 eV on average (2%), and by 0.13 at most.", "adsorption_energy_eV": {"r²SCAN+rVV10": -1.4, "rev-vdW-DF2": -1.0, "vdW-DF2": -0.74}, "agreement": "The 3 functionals agree on the sign. They span 0.66 eV, or 47% of r²SCAN+rVV10's value.", "log10_of_the_desorption_rate_per_s": {"about": "Only an estimate, which takes the binding energy for the barrier. Its prefactor of 1e16 per second is assumed, and could be off by two or three powers of ten. Each 0.1 eV of error in the energy is about another, and r²SCAN+rVV10 mostly binds too strongly, so the true rate is probably higher, and may lie outside the range. A reaction may come first.", "150 °C": {"r²SCAN+rVV10": -1, "range_over_the_functionals": [-1, 7]}, "300 °C": {"r²SCAN+rVV10": 4, "range_over_the_functionals": [4, 9]}}, "in_r²SCAN+rVV10": {"geometry": {"about": "A bond here is a distance within 0.4 Å of the sum of two covalent radii, or 0.3 Å with H.", "binding": "1 of its H is bonded to 1 Cu of the surface; 2 of its N are each bonded to 1 Cu of the surface; its Si is bonded to 1 Cu of the surface.", "bonds_to_the_surface": {"adsorbate H (which had bonds to 1 Si) to surface Cu": {"ang": [1.72], "bond_index_ICOBI": [0.07]}, "adsorbate N (which had bonds to 2 C and 1 Si) to surface Cu": {"ang": [2.21, 2.31], "bond_index_ICOBI": [0.14, 0.11]}, "adsorbate Si (which had bonds to 1 H and 3 N) to surface Cu": {"ang": [2.76], "bond_index_ICOBI": [0.07]}}, "height_of_its_lowest_N_over_the_outermost_Cu_ang": 2.35, "its_most_changed_bonds_free_and_adsorbed_ang": {"Si–N": [[1.713, 1.779], [1.718, 1.761], [1.716, 1.713]], "C–N": [[1.448, 1.485], [1.447, 1.481], [1.446, 1.476], [1.449, 1.471]], "Si–H": [[1.49, 1.517]]}, "largest_move_in_the_slab_but_for_H_ang": {"Cu": 0.17}, "shortest_distance_to_its_periodic_images_ang": 3.95}, "parts_of_the_energy_eV": {"straining_the_slab": 0.14, "straining_the_adsorbate": 0.65, "between_its_periodic_images_without_the_slab": -0.02, "joining_the_two_in_those_shapes": -2.17}, "rVV10's_term_within_the_whole_eV": -0.84, "bader_charges_e": {"net_on_the_adsorbate's_atoms": 0.01, "at_its_closest_bonds_before_and_after": {"adsorbate H (which had bonds to 1 Si)": [-0.72, -0.69], "adsorbate N (which had bonds to 2 C and 1 Si)": [-1.54, -1.47], "adsorbate Si (which had bonds to 1 H and 3 N)": [3.12, 3.07], "surface Cu": [-0.02, 0.03]}}, "dipole_of_the_free_adsorbate_debye": 0.69, "work_function_clean_and_covered_eV": [4.66, 2.83], "d_band_centre_of_the_clean_site_from_the_fermi_level_eV": {"Cu": -2.5}, "other_relaxed_structures": [{"binding": "2 of its N are each bonded to 1 Cu of the surface.", "closest_bonds": ["adsorbate N (which had bonds to 2 C and 1 Si) to surface Cu, 2.21 Å", "adsorbate N (which had bonds to 2 C and 1 Si) to surface Cu, 2.24 Å"], "energy_from_the_same_zero_eV": -1.32}], "structure": {"about": "In Å, from the slab's nearest atom, with z along the outward normal.", "cell_ang": [[10.07, 0.0, 0.0], [0.0, 10.07, 0.0], [0.0, 0.0, 26.0]], "adsorbate": ["Si -0.66 0.66 2.60", "H 0.20 -0.19 1.70", "C -2.50 -1.20 2.81", "N -2.36 0.20 2.32", "C -3.45 0.99 2.91", "H -3.45 -1.60 2.45", "H -2.48 -1.24 3.91", "H -1.69 -1.83 2.42", "H -3.34 1.09 4.00", "H -4.40 0.49 2.70", "H -3.51 1.98 2.44", "C -1.17 3.46 2.86", "N -0.28 2.37 2.40", "C 1.09 2.63 2.89", "H -2.14 3.39 2.38", "H -0.73 4.41 2.55", "H -1.29 3.46 3.95", "H 1.43 3.59 2.49", "H 1.78 1.86 2.54", "H 1.12 2.67 3.99", "C -0.49 0.72 5.37", "N -0.09 0.11 4.12", "C 0.62 -1.14 4.28", "H -1.01 1.66 5.20", "H 0.38 0.93 6.00", "H -1.16 0.06 5.95", "H 0.00 -1.90 4.78", "H 0.92 -1.54 3.31", "H 1.52 -0.99 4.89"], "nearest_atoms_of_the_slab": ["Cu 0.00 0.00 0.00", "Cu -2.57 0.10 0.13", "Cu -0.11 2.57 0.11", "Cu -2.63 2.63 -0.09", "Cu -2.57 -2.48 -0.06", "Cu -0.06 5.10 -0.05", "Cu 2.47 2.56 -0.06", "Cu -5.11 0.06 -0.05", "Cu 2.50 0.05 -0.05", "Cu -0.05 -2.51 -0.06", "Cu -2.58 5.10 -0.06", "Cu -5.11 2.58 -0.06", "Cu -5.09 -2.46 -0.04", "Cu 2.45 5.09 -0.04", "Cu 2.46 -2.46 -0.04", "Cu 1.20 -1.21 -1.78", "Cu 1.18 1.32 -1.74", "Cu -1.32 -1.18 -1.74"]}}, "as_the_other_functionals_relaxed_it": {"rev-vdW-DF2": {"lattice_longer_by_percent": 1.3, "binding": "1 of its H is bonded to 1 Cu of the surface; 2 of its N are each bonded to 1 Cu of the surface.", "bond_from_its_H_to_Cu_ang": 1.78}, "vdW-DF2": {"lattice_longer_by_percent": 5.4, "binding": "Its H is near enough to the surface's Cu for a long or partial bond.", "distance_from_its_H_to_Cu_ang": 1.94}}, "orbital_levels_from_the_vacuum_eV": {"about": "An empty level within 1.2 eV of the vacuum is left out.", "r²SCAN+rVV10": {"free_adsorbate": {"highest_filled": -4.91}}}, "runs_below": "They are those on the slab with its adsorbate, and any that ran out of memory. The references' had like inputs, and are left out with their warnings. The first steps were stopped after six on purpose, which the DFT code can call a failure.", "run_times": ["relaxations with a learned potential, and not DFT (93 atoms): 42 s on one shared H100.", "search for poses with the learned potential PET-MAD-S 1.6.0 and D3 (93 atoms): 1,608 s on 16 vCPUs (AMD EPYC).", "r²SCAN+rVV10 first steps from several poses in the DFT code, 3 runs (93 atoms): 782 to 1,618 s each on 8 vCPUs (Intel Xeon).", "r²SCAN+rVV10 relaxation, 4 runs (93 atoms): 74 to 1,310 s each on 8 vCPUs (AMD EPYC, Intel Xeon).", "r²SCAN+rVV10 single point, 2 runs (93 atoms): 247 to 707 s each on 16 vCPUs (AMD EPYC).", "rev-vdW-DF2 relaxation (93 atoms): 752 s on 8 vCPUs (Intel Xeon).", "rev-vdW-DF2 single point (93 atoms): 87 s on 16 vCPUs (AMD EPYC).", "vdW-DF2 relaxation (93 atoms): 1,740 s on 8 vCPUs (Intel Xeon).", "vdW-DF2 single point (93 atoms): 136 s on 16 vCPUs (Intel Xeon)."]}